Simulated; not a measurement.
{"series": "added Cl (1/3 for each (1×1) cell), on bare (111) faces of the class: group IV", "what_changes": "the material, and with it the slab's cell and thickness", "about": "These values are gathered from the members' own records, and the series may have further members that aren't given here. A pair of members is compared in the methods that have both. The methods disagree on it if two put it in opposite orders, each by more than any stated margin, and it's otherwise too close to tell if one is within that margin. Signs are counted likewise. A percentage is null where the mean size is within the margin. Agreement between methods doesn't show that they're right.", "quantities": [{"quantity": "the mean energy of 1/2 Cl₂(g) → Cl(surface), in eV", "methods_and_checks": ["r²SCAN+rVV10, on the lowest structures that a search on learned potentials and DFT's relaxations found. A mean or a change counts from the starting surface. RPBE, rev-vdW-DF2 and HSE06 are single points on the r²SCAN+rVV10 structures and lattice, and of those only rev-vdW-DF2 has dispersion. The cell keeps the untreated lattice, so a modified layer can be strained. Energies have no zero-point, thermal or spin–orbit terms, and none is a barrier. Against measurements, r²SCAN+rVV10 overbound atoms on metals by a mean 12% of their bonds (28% for halogens), where RPBE erred by 5%, and its shifts of levels were off by 38%. Both missed our marks. No binding energy was checked on a semiconductor."], "members": [{"member": "bare Ge(111), with adatoms and rest atoms (2×2), at 2.4 per nm²", "note": "Back bonds broken in the cell: 6. Added atoms that lie beneath a neighbour: 0. Atoms other than H, N, O, S and halogens that lie over 1.2 Å from the starting places that they best match: 2 Ge (up to 4.0 Å). New bonds among the surface's own atoms: 4 Ge–Ge. Its own record lists a doubt.", "r²SCAN+rVV10": -2.26, "RPBE": -1.77, "rev-vdW-DF2": -2.01, "HSE06": -2.1}, {"member": "bare Si(111), with adatoms and rest atoms (2×2), at 2.6 per nm²", "note": "Back bonds broken in the cell: 6. Added atoms that lie beneath a neighbour: 0. Atoms other than H, N, O, S and halogens that lie over 1.2 Å from the starting places that they best match: 2 Si (up to 3.8 Å). New bonds among the surface's own atoms: 5 Si–Si.", "r²SCAN+rVV10": -2.9, "RPBE": -2.44, "rev-vdW-DF2": -2.64, "HSE06": -2.78}], "agreement": {"margin": 0.03, "all methods": {"on_each_member's_sign": {"agree": 2, "disagree": 0}, "on_each_pair's_order": {"agree": 1, "disagree": 0}}, "RPBE against r²SCAN+rVV10": {"on_each_member's_sign": {"agree": 2, "disagree": 0}, "on_each_pair's_order": {"agree": 1, "disagree": 0}, "mean_difference": 0.475, "mean_absolute_difference_as_percent_of_the_mean_size": 18.4, "mean_absolute_difference_in_changes_between_members_as_percent_of_their_mean_size": 4.7}, "rev-vdW-DF2 against r²SCAN+rVV10": {"on_each_member's_sign": {"agree": 2, "disagree": 0}, "on_each_pair's_order": {"agree": 1, "disagree": 0}, "mean_difference": 0.255, "mean_absolute_difference_as_percent_of_the_mean_size": 9.9, "mean_absolute_difference_in_changes_between_members_as_percent_of_their_mean_size": 1.6}, "HSE06 against r²SCAN+rVV10": {"on_each_member's_sign": {"agree": 2, "disagree": 0}, "on_each_pair's_order": {"agree": 1, "disagree": 0}, "mean_difference": 0.14, "mean_absolute_difference_as_percent_of_the_mean_size": 5.4, "mean_absolute_difference_in_changes_between_members_as_percent_of_their_mean_size": 6.2}}}, {"quantity": "the rise of the vacuum level over the slab's inside, in eV", "methods_and_checks": ["r²SCAN+rVV10, on the lowest structures that a search on learned potentials and DFT's relaxations found. A mean or a change counts from the starting surface. RPBE, rev-vdW-DF2 and HSE06 are single points on the r²SCAN+rVV10 structures and lattice, and of those only rev-vdW-DF2 has dispersion. The cell keeps the untreated lattice, so a modified layer can be strained. Energies have no zero-point, thermal or spin–orbit terms, and none is a barrier. Against measurements, r²SCAN+rVV10 overbound atoms on metals by a mean 12% of their bonds (28% for halogens), where RPBE erred by 5%, and its shifts of levels were off by 38%. Both missed our marks. No binding energy was checked on a semiconductor. A rebuilt layer's shift of levels depends on the structure that its search ended in, which all the methods share. In 76 such layers a second search moved it by a mean 22% (0.24 eV) in r²SCAN+rVV10, and by up to 2 eV, with a change of sign. It moved 78 plain overlayers' shifts by a mean 4%, and seven of those by 0.05 to 0.5 eV."], "members": [{"member": "bare Ge(111), with adatoms and rest atoms (2×2), at 2.4 per nm²", "note": "Its own record lists a doubt.", "r²SCAN+rVV10": 0.31, "RPBE": 0.35, "rev-vdW-DF2": 0.32, "HSE06": 0.37}, {"member": "bare Si(111), with adatoms and rest atoms (2×2), at 2.6 per nm²", "r²SCAN+rVV10": 0.31, "RPBE": 0.34, "rev-vdW-DF2": 0.34, "HSE06": 0.39}], "agreement": {"margin": 0.03, "all methods": {"on_each_member's_sign": {"agree": 2, "disagree": 0}, "on_each_pair's_order": {"agree": 0, "disagree": 0, "too_close_to_tell": 1}}, "RPBE against r²SCAN+rVV10": {"on_each_member's_sign": {"agree": 2, "disagree": 0}, "on_each_pair's_order": {"agree": 0, "disagree": 0, "too_close_to_tell": 1}, "mean_difference": 0.035, "mean_absolute_difference_as_percent_of_the_mean_size": 11.3, "mean_absolute_difference_in_changes_between_members_as_percent_of_their_mean_size": null}, "rev-vdW-DF2 against r²SCAN+rVV10": {"on_each_member's_sign": {"agree": 2, "disagree": 0}, "on_each_pair's_order": {"agree": 0, "disagree": 0, "too_close_to_tell": 1}, "mean_difference": 0.02, "mean_absolute_difference_as_percent_of_the_mean_size": 6.5, "mean_absolute_difference_in_changes_between_members_as_percent_of_their_mean_size": null}, "HSE06 against r²SCAN+rVV10": {"on_each_member's_sign": {"agree": 2, "disagree": 0}, "on_each_pair's_order": {"agree": 0, "disagree": 0, "too_close_to_tell": 1}, "mean_difference": 0.07, "mean_absolute_difference_as_percent_of_the_mean_size": 22.6, "mean_absolute_difference_in_changes_between_members_as_percent_of_their_mean_size": null}}}]}